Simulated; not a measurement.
{"formula": "Co2Mn3O8", "space_group": "Pmn2_1", "property": "relaxed structure and formation energy", "method": {"name": "r²SCAN+U (U = 2.3 eV on Co and 1.7 eV on Mn)", "program": "dft", "known_error": "On oxides and halides with a U in our tests, it missed measured formation enthalpies by 0.03 eV per atom and volumes by 1% on average. Its competing phases and elements may have used any of our builds. Put on one zero, their energies agreed within 0.13 meV per atom in nine of ten, but about one magnetic run in fifty ended in another state."}, "notes": ["A learned potential took the relaxation's first steps, and DFT finished it. No distortion of lower symmetry was looked for, except any that an order of spins or orbitals brings, so the crystal may be unstable against one.", "The hull is built from a list of measured and predicted phases of these elements, in the same method. Most of those were relaxed by a learned potential and then loosely by DFT, which in a few left the potential's cell as it was.", "The energies of the metals with a U, and of O₂, F₂ and Cl₂, each have a shift that is fitted to measured formation enthalpies.", "A label such as Co1 counts that element's sites, in the structure's order.", "The formation energy is relative to Co's fitted energy, Mn's fitted energy and O₂'s fitted energy.", "Our list of phases has no other structure of this formula, so none was compared.", "In our tests on oxides, the gap in r²SCAN with a U missed measured ones by 0.5 eV on average, and was about as often too wide as too narrow.", "r²SCAN+U can choose the wrong magnetic order, or give one to a crystal that really has none."], "caution": "Some of these results are doubtful; see the notes after them.", "values": {"formation_energy_eV_per_atom": -1.723, "energy_above_hull_meV_per_atom": 0, "band_gap_eV": 1.53, "gap_is_direct": false, "least_direct_gap_eV": 1.57, "density_g_per_cm3": 5.18, "volume_Å3_per_atom": 10.13, "magnetic_order": "ferrimagnetic", "kind_of_order_is_decided_in_this_method": true, "net_moment_μB_per_formula_unit": 3.0, "dimensions_of_bonding": 3, "is_polar": true, "nearest_neighbours_Å": {"Mn–O": 1.85, "Co–O": 1.93}, "neighbours": {"Co1": "4 O (1 at 1.93, 2 at 1.94 and 1 at 1.96 Å) [CoO₄ tetrahedron]", "Co2": "6 O at 2.00 to 2.31 Å [CoO₆ octahedron, uneven bonds, angles 72 to 98°]", "Mn1 and Mn2": "6 O at 1.85 to 1.98 Å [MnO₆ octahedron, angles 81 to 98°]", "O1": "3 Mn (1 at 1.93 and 2 at 1.98 Å) and 1 Co at 1.96 Å", "O2": "3 Mn (1 at 1.90 and 2 at 1.96 Å) and 1 Co at 2.31 Å", "O3, O4 and O6": "2 Mn at 1.85 to 1.87 Å and 1 Co at 1.93 to 2.03 Å", "O5": "2 Mn at 1.92 and 1.93 Å and 2 Co at 1.94 and 2.17 Å"}, "shortest_distances_of_other_pairs_Å": {"Mn–Mn": 2.76, "Co–Mn": 3.18, "Co–Co": 3.47}, "lowest_mixture_of_other_formulas": [{"formula": "CoMnO3", "space_group": "R-3", "share_of_atoms": 0.769, "formation_energy_eV_per_atom": -1.678, "structure_is_from": "the Materials Project"}, {"formula": "MnO2", "space_group": "P4_2/mnm", "share_of_atoms": 0.231, "formation_energy_eV_per_atom": -1.836, "structure_is_from": "the Materials Project"}], "energy_above_that_mixture_meV_per_atom": -9}, "measured": ["Measured at an unlisted temperature: a = 5.743 Å, b = 4.915 Å and c = 9.361 Å (Riou and Lecerf, Acta Crystallographica B 31, 2487, 1975; COD 2106723). The relaxed volume is 0.4% smaller. In the measured cell, the relaxed fractional coordinates put every atom within 0.14 Å of its measured place.", "Measured: density 5.13 g/cm³ (orthorhombic).", "Measured: volume 10.16 Å³/atom (diffraction)."], "structure": {"cell": {"a": 5.745, "b": 4.915, "c": 9.324}, "sites": [["Co", "2a", 0, 0.1712, 0], ["Co", "2a", 0, 0.173, 0.3958], ["Mn", "2a", 0, 0.8235, 0.6826], ["Mn", "4b", 0.2405, 0.6667, 0.1846], ["O", "2a", 0, 0.1582, 0.7901], ["O", "2a", 0, 0.493, 0.5771], ["O", "2a", 0, 0.5411, 0.0706], ["O", "2a", 0, 0.8099, 0.2929], ["O", "4b", 0.2216, 0.016, 0.5657], ["O", "4b", 0.237, 0.655, 0.7881]], "relaxed_in": "r²SCAN+U (U = 2.3 eV on Co and 1.7 eV on Mn)", "before_relaxation": {"source": "a measured one from the Crystallography Open Database", "space_group": "Pmn2_1", "cell": {"a": 5.743, "b": 4.915, "c": 9.361}, "sites": [["Co", "2a", 0, 0.1728, 0], ["Co", "2a", 0, 0.1753, 0.4023], ["Mn", "2a", 0, 0.8342, 0.6808], ["Mn", "4b", 0.2393, 0.6658, 0.1824], ["O", "2a", 0, 0.168, 0.7844], ["O", "2a", 0, 0.518, 0.5804], ["O", "2a", 0, 0.533, 0.0754], ["O", "2a", 0, 0.808, 0.2834], ["O", "4b", 0.227, 0.025, 0.5604], ["O", "4b", 0.239, 0.651, 0.7854]]}}, "notes_on_the_results": {"notes": ["Through its 4 O, Co1 shares corners with 2 Co (Co–O–Co 115°) and 9 Mn. Through its 6 O, Co2 shares edges with 3 Mn, and corners with 2 Co (Co–O–Co 115°) and 7 Mn. Through its 6 O, Mn1 shares edges with 1 Co and 4 Mn, and corners with 6 Co. Through its 6 O, Mn2 shares edges with 1 Co and 4 Mn, and corners with 5 Co.", "The relaxed crystal is itself among the listed phases, one from the Materials Project, and the Materials Project or the COD lists a sample in its space group.", "Occupations of the d shells' natural orbitals, out of 1 for each spin, with U = 2.3 eV on Co and 1.7 eV on Mn: Co1, majority 0.99 × 5 and minority 0.97 × 2, 0.12, 0.11, 0.10; Co2, majority 1.00, 0.99 × 4 and minority 0.98, 0.97, 0.13, 0.10, 0.05; Mn1, majority 0.99 × 3, 0.50, 0.47 and minority 0.33 × 2, 0.15, 0.11 × 2; Mn2, majority 0.99 × 3, 0.49, 0.48 and minority 0.33, 0.32, 0.15, 0.14, 0.11.", "The electrons with a U may settle in several states, and this is the lowest that a search found in this cell.", "The band gap is indirect, from the zone-boundary point k = (0.5, 0.5, 0.5) to the zone-boundary point k = (0.5, 0.5, 0). Both edges of the gap belong to the majority spin. The least direct gap within one spin lies at a point near k = (0.46, 0.44, 0). Here k is in the reciprocal axes of the conventional cell."]}, "run_times": {"relaxation_and_ground_state": ["The learned potential PET-OMat, first guess at the structure, which DFT may not use (26 atoms): 9 s on 4 vCPUs (AMD EPYC).", "r²SCAN+U single point, 47 runs (26 atoms): from 18 s (24 k-points, spin-polarised, light settings) to 76 s (48 k-points, spin-polarised, light settings) on 4 vCPUs (AMD EPYC), summing to 34 min.", "r²SCAN+U single point, 46 runs (spin-polarised): from 12 s (26 atoms, 36 k-points, light settings) to 51 s (26 atoms, 144 k-points) on 16 vCPUs, summing to 14 min.", "r²SCAN+U search for the lowest filling of the orbitals, 2 runs (26 atoms, 12 k-points, spin-polarised, light settings): 35 s to 3.5 min each on 4 vCPUs (AMD EPYC).", "r²SCAN+U relaxation, 3 runs (26 atoms, 36 k-points, spin-polarised): from 27 s (5 steps) to 37 s (6 steps) on 16 vCPUs (AMD EPYC), summing to 93 s.", "r²SCAN+U single point with band energies, 4 runs (26 atoms, 144 k-points, spin-polarised): from 38 s (bands at 20 k-points) to 59 s (bands at 75 k-points) on 16 vCPUs (AMD EPYC), summing to 3.1 min.", "Together these used 7.5 vCPU-hours."]}}